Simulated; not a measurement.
{"formula": "La4Ru2Ag3", "space_group": "C2/c", "property": "plasma frequency and Fermi velocity", "method": {"name": "r²SCAN", "program": "The DFT code and BoltzTraP2 26.3.1", "known_error": "In our tests on 28 metals, its plasma frequencies missed the measured ones by 13% in the median and were mostly too high, most of all in the magnets Fe and FeSn, at 1.7 and 2.6 times the measured."}, "notes": ["BoltzTraP2 interpolated the bands from 2591 irreducible k-points. The sums over the Fermi surface are at 300 K, without spin–orbit coupling. The plasma frequency is Drude's, unscreened. All electrons are taken to have one mean free path λ, which isn't calculated. Correlations that make electrons heavier are left out."], "caution": "The crystal's structure or ground state is in some doubt; see the notes after the results.", "structure": {"cell": {"a": 15.062, "b": 8.817, "c": 7.198, "beta": 97.29}, "sites": [["La", "8f", 0.1011, 0.1734, 0.1285], ["La", "8f", 0.1914, 0.4429, 0.5075], ["Ru", "8f", 0.252, 0.2133, 0.8165], ["Ag", "4e", 0, 0.5287, 0.25], ["Ag", "8f", 0.0779, 0.1805, 0.6631]], "relaxed_in": "r²SCAN", "starting_structure": "a calculated one from the Alexandria database"}, "values": {"plasma_frequency_eV": 1.92, "rms_fermi_velocity_1e5_m_per_s": 2.15, "resistivity_times_mean_free_path_1e-16_ohm_m2": 31.5, "lowest_plasma_frequency_eV": 1.65, "highest_plasma_frequency_eV": 2.15, "resistivity_times_mean_free_path_along_best_axis_1e-16_ohm_m2": 26.0, "resistivity_times_mean_free_path_along_worst_axis_1e-16_ohm_m2": 41.1}, "ground_state": {"method": "r²SCAN", "program": "dft", "energy_above_hull_meV_per_atom": 85, "magnetic_order": "none"}, "notes_on_the_results": {"notes": ["The plasma frequency is 2.15 eV at 13° from the normal to the bc plane, 1.93 at 13° from c and 1.65 along b, with a root mean square of 1.92. On their own k-mesh, these sums have 0.80 states per eV and atom at the Fermi level.", "The resistivity times λ is 26.0 × 10⁻¹⁶ Ω m² at 15° from the normal to the bc plane, 30.7 at 15° from c and 41.1 along b, with a harmonic mean of 31.5.", "The remaining notes are on the crystal's structure and ground state.", "Started from a learned potential's guess instead, DFT relaxes the crystal into another form, with space group C2/c and 25.18 Å³ per atom, which is 35 meV per atom lower, and which the energy above the hull doesn't count."]}, "run_times": {"this_property": ["r²SCAN single point with band energies, 12 runs (18 atoms, 105 k-points): from 53 s (bands at 52 k-points) to 3.7 min (bands at 864 k-points) on 16 vCPUs (Intel Xeon), summing to 30 min.", "BoltzTraP2, band interpolation and Boltzmann transport, 5 runs (18 atoms, 8 bands): from 2 s (52 irreducible k-points) to 27 s (2,591 irreducible k-points) on 4 vCPUs (Intel Xeon), summing to 38 s.", "Together these used 8.1 vCPU-hours."]}}